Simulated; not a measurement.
{"formula": "La4PTe2Se", "space_group": "P2/m", "property": "orbital make-up of the electronic states", "method": {"name": "r²SCAN+rVV10, with Löwdin's projections of the states", "program": "our DFT code", "known_error": "In our tests on 61 crystals, our DFT code and VASP agreed within 0.05 eV on a centre and 1 point on a share nine times in ten, but another choice of orbitals often changes a share by 10 to 60% of itself, and typically moves a centre by 0.1 eV, or by 0.3 for an early metal's d and 0.7 for a metal's p."}, "notes": ["Our DFT code projects the states on free atoms' orbitals, made orthogonal by Löwdin's method, and our own script averages over energy, so counts and shares are approximate.", "A shell's centre is the mean energy of the middle 80% of its filled states, over all its element's atoms, and its marks are the means around their 10% and 90% points. Its count includes its share of the bonds, so a formally empty shell has one too.", "Energies are from the Fermi level, and states are counted down to −12 eV, or −17 for La 5d, P 3p, Te 5s, Te 5p and Se 4p. A shell may have gaps between its marks, so its centre is a mean and needn't be a level. Weight in a distant band can pull a mark far out, and the centre too.", "Densities of states are of both spins, and are converged to about 5%, except beside narrow peaks and in dips. Those at the Fermi level are averaged over about 0.1 eV, so beside a steep edge they take in its tail.", "The rest of the states lies in shells that aren't named, such as most elements' outer s, or in no orbital, as between the atoms. Most metals' empty p shells aren't projected on, so their neighbours' counts and shares take in part of that weight.", "The d shell of La is wide enough to take in part of the neighbours' states, so its weight in the filled states and at the Fermi level can be too high.", "The f shell of La is empty in the free atom, so its count is mixed in from other states, and its weight in the filled states and at the Fermi level depends much on the projection.", "These states are calculated without spin–orbit coupling, which would split Se 4p and Te 5p."], "values": {"filled_shells": {"La 5d": {"electrons_per_atom": 2.1, "centre_eV": null, "lower_mark_eV": null, "upper_mark_eV": -0.3}, "La 4f": {"electrons_per_atom": 0.2, "centre_eV": -2.28, "lower_mark_eV": -4.7, "upper_mark_eV": -0.2}, "P 3p": {"electrons_per_atom": 3.7, "centre_eV": -2.81, "lower_mark_eV": -3.6, "upper_mark_eV": -2.4}, "Te 5s": {"electrons_per_atom": 1.6, "centre_eV": -11.95, "lower_mark_eV": -12.1, "upper_mark_eV": -11.7}, "Te 5p": {"electrons_per_atom": 4.4, "centre_eV": -3.63, "lower_mark_eV": -4.6, "upper_mark_eV": -2.7}, "Se 4p": {"electrons_per_atom": 4.4, "centre_eV": -4.41, "lower_mark_eV": -5.0, "upper_mark_eV": -3.5}}, "states_at_the_fermi_level_per_eV_per_atom": 0.45, "mean_states_per_eV_per_atom_in_ranges_from_the_fermi_level": {"−1.5 to 0 eV": 0.25, "−0.3 to 0 eV": 0.4, "0 to 0.3 eV": 0.44, "0 to 1.5 eV": 1.06}, "shares_at_the_fermi_level_percent": {"La 5d": 75, "La 4f": 14, "Te 5p": 4, "P 3p": 1, "Se 4p": 1, "the rest": 5}, "states_at_the_fermi_level_per_eV_per_atom_of_its_element": {"La 5d": 0.67, "La 4f": 0.12, "P 3p": 0.05, "Te 5s": 0.002, "Te 5p": 0.069, "Se 4p": 0.042}}, "structure": {"cell": {"a": 7.608, "b": 4.37, "c": 7.803, "beta": 108.74}, "sites": [["La", "2m", 0.2496, 0, 0.7792], ["La", "2n", 0.2299, 0.5, 0.2166], ["P", "1a", 0, 0, 0], ["Te", "1f", 0, 0.5, 0.5], ["Te", "1g", 0.5, 0, 0.5], ["Se", "1e", 0.5, 0.5, 0]], "relaxed_in": "r²SCAN+rVV10", "starting_structure": "a calculated one from the Alexandria database"}, "ground_state": {"method": "r²SCAN+rVV10", "program": "our DFT code", "energy_above_hull_meV_per_atom": 0, "magnetic_order": "none"}, "notes_on_the_results": {"notes": ["Part of La 5d lies far down, among the s bands, which pull its lower mark down to −8.3 eV, and can pull its centre too, which comes out at −3.00 eV, so neither is given as a value.", "Within 1.5 eV of the Fermi level the density of states, per eV and atom and averaged over about 0.1 eV, is highest (4.19) at the upper end of that range. Unaveraged, it is under 0.002, as in a gap or a very light band, from about −1.92 to −1.37 eV."]}, "run_times": {"this_property": ["Our DFT code, r²SCAN+rVV10 single point with density of states (8 atoms, 200 k-points, 1,215-point k-mesh for the density of states): 27 s on 16 vCPUs (AMD EPYC)."]}}